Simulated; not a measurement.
{"series": "Core levels of the products of the adsorption of Zr(NMe2)4 on monoclinic HfO₂(-111)", "what_changes": "how the surface is ended", "about": "These values are gathered from the members' own records, and the series may have further members that aren't given here. A pair of members is compared in the methods that have both. The methods disagree on it if two put it in opposite orders, each by more than any stated margin, and it's otherwise too close to tell if one is within that margin. Signs are counted likewise. A percentage is null where the mean size is within the margin. Agreement between methods doesn't show that they're right.", "quantities": [{"quantity": "Zr 3d5/2 binding energy from the clean face's vacuum level, in eV", "methods_and_checks": ["Plane-wave PAW DFT in VASP 6.6.1, as the difference of total energies with and without a core hole, corrected on a surface for the hole's periodic images. Each functional takes the same structure, which r²SCAN+rVV10 in our DFT code relaxed, mostly from a learned potential's proposal. Each element's binding energies are tied to one measured line, so the functionals' agreement on their size shows little, and it's their changes between members that test them. The runs have a frozen core, and on our test molecules r²SCAN's 2p shifts of Al, Si, P and S were on average 6 to 7% larger than all-electron PySCF's, by up to 0.6 eV, and some metals' were off by as large a share or more. A small shift whose initial- and final-state parts nearly cancel can be off by a larger one. A member with unlike atoms of an element gives the sort that its note names. Unless the quantity names an element, that atom can be of another element from one member to the next, as the one that binds comes first. Outside metals each face has its own zero, its vacuum level, so a change of binding energy between faces includes that of their potentials, and spectra wouldn't show it as it stands. Members can differ in their site and coverage, and their own records have the known errors."], "members": [{"member": "hydroxylated monoclinic HfO₂(-111), with 2.3 terminal OH and 2.3 bridging OH per nm²", "note": "3d5/2 of Zr in C6H18N3Zr, bonded to 3 N, and to 2 O of the surface; its sort is unchecked against measurements", "r²SCAN": 185.76, "HSE06": 185.78, "PBEsol": 185.46}, {"member": "hydroxylated monoclinic HfO₂(-111), with 2.3 terminal OH, 2.3 bridging OH and 2.3 H₂O per nm²", "note": "3d5/2 of Zr in C8H26N4Zr, bonded to 4 N, and to O of the surface; its sort is unchecked against measurements", "r²SCAN": 186.41, "HSE06": 186.48, "PBEsol": 186.05}], "agreement": {"margin": 0.1, "all methods": {"on_each_member's_sign": {"agree": 2, "disagree": 0}, "on_each_pair's_order": {"agree": 1, "disagree": 0}}, "HSE06 against r²SCAN": {"on_each_member's_sign": {"agree": 2, "disagree": 0}, "on_each_pair's_order": {"agree": 1, "disagree": 0}, "mean_difference": 0.045, "mean_absolute_difference_as_percent_of_the_mean_size": 0.0, "mean_absolute_difference_in_changes_between_members_as_percent_of_their_mean_size": 7.7}, "PBEsol against r²SCAN": {"on_each_member's_sign": {"agree": 2, "disagree": 0}, "on_each_pair's_order": {"agree": 1, "disagree": 0}, "mean_difference": -0.33, "mean_absolute_difference_as_percent_of_the_mean_size": 0.2, "mean_absolute_difference_in_changes_between_members_as_percent_of_their_mean_size": 9.2}}}, {"quantity": "shift from free Zr(NMe2)4's Zr bonded to 4 N, in eV", "methods_and_checks": ["Plane-wave PAW DFT in VASP 6.6.1, as the difference of total energies with and without a core hole, corrected on a surface for the hole's periodic images. Each functional takes the same structure, which r²SCAN+rVV10 in our DFT code relaxed, mostly from a learned potential's proposal. Each element's binding energies are tied to one measured line, so the functionals' agreement on their size shows little, and it's their changes between members that test them. The runs have a frozen core, and on our test molecules r²SCAN's 2p shifts of Al, Si, P and S were on average 6 to 7% larger than all-electron PySCF's, by up to 0.6 eV, and some metals' were off by as large a share or more. A small shift whose initial- and final-state parts nearly cancel can be off by a larger one. A member with unlike atoms of an element gives the sort that its note names. Unless the quantity names an element, that atom can be of another element from one member to the next, as the one that binds comes first. Outside metals each face has its own zero, its vacuum level, so a change of binding energy between faces includes that of their potentials, and spectra wouldn't show it as it stands. Members can differ in their site and coverage, and their own records have the known errors."], "members": [{"member": "hydroxylated monoclinic HfO₂(-111), with 2.3 terminal OH and 2.3 bridging OH per nm²", "note": "3d5/2 of Zr in C6H18N3Zr, bonded to 3 N, and to 2 O of the surface; counted from free Zr(NMe2)4's Zr bonded to 4 N; its sort is unchecked against measurements", "r²SCAN": 0.55, "HSE06": 0.56, "PBEsol": 0.53}, {"member": "hydroxylated monoclinic HfO₂(-111), with 2.3 terminal OH, 2.3 bridging OH and 2.3 H₂O per nm²", "note": "3d5/2 of Zr in C8H26N4Zr, bonded to 4 N, and to O of the surface; counted from free Zr(NMe2)4's Zr bonded to 4 N; its sort is unchecked against measurements", "r²SCAN": 1.19, "HSE06": 1.26, "PBEsol": 1.12}], "agreement": {"margin": 0.1, "all methods": {"on_each_member's_sign": {"agree": 2, "disagree": 0}, "on_each_pair's_order": {"agree": 1, "disagree": 0}}, "HSE06 against r²SCAN": {"on_each_member's_sign": {"agree": 2, "disagree": 0}, "on_each_pair's_order": {"agree": 1, "disagree": 0}, "mean_difference": 0.04, "mean_absolute_difference_as_percent_of_the_mean_size": 4.6, "mean_absolute_difference_in_changes_between_members_as_percent_of_their_mean_size": 9.4}, "PBEsol against r²SCAN": {"on_each_member's_sign": {"agree": 2, "disagree": 0}, "on_each_pair's_order": {"agree": 1, "disagree": 0}, "mean_difference": -0.045, "mean_absolute_difference_as_percent_of_the_mean_size": 5.2, "mean_absolute_difference_in_changes_between_members_as_percent_of_their_mean_size": 7.8}}}, {"quantity": "N 1s binding energy from the clean face's vacuum level, in eV", "methods_and_checks": ["Plane-wave PAW DFT in VASP 6.6.1, as the difference of total energies with and without a core hole, corrected on a surface for the hole's periodic images. Each functional takes the same structure, which r²SCAN+rVV10 in our DFT code relaxed, mostly from a learned potential's proposal. Each element's binding energies are tied to one measured line, so the functionals' agreement on their size shows little, and it's their changes between members that test them. The runs have a frozen core, and on our test molecules r²SCAN's 2p shifts of Al, Si, P and S were on average 6 to 7% larger than all-electron PySCF's, by up to 0.6 eV, and some metals' were off by as large a share or more. A small shift whose initial- and final-state parts nearly cancel can be off by a larger one. A member with unlike atoms of an element gives the sort that its note names. Unless the quantity names an element, that atom can be of another element from one member to the next, as the one that binds comes first. Outside metals each face has its own zero, its vacuum level, so a change of binding energy between faces includes that of their potentials, and spectra wouldn't show it as it stands. Members can differ in their site and coverage, and their own records have the known errors."], "members": [{"member": "hydroxylated monoclinic HfO₂(-111), with 2.3 terminal OH and 2.3 bridging OH per nm²", "note": "1s of N in C6H18N3Zr, bonded to 2 C and Zr, and to Hf of the surface; its sort is unchecked against measurements", "r²SCAN": 403.02, "HSE06": 403.11, "PBEsol": 403.16}, {"member": "hydroxylated monoclinic HfO₂(-111), with 2.3 terminal OH, 2.3 bridging OH and 2.3 H₂O per nm²", "note": "1s of N in C8H26N4Zr, bonded to H, 2 C and Zr; its sort is unchecked against measurements", "r²SCAN": 404.68, "HSE06": 404.81, "PBEsol": 404.7}], "agreement": {"margin": 0.1, "all methods": {"on_each_member's_sign": {"agree": 2, "disagree": 0}, "on_each_pair's_order": {"agree": 1, "disagree": 0}}, "HSE06 against r²SCAN": {"on_each_member's_sign": {"agree": 2, "disagree": 0}, "on_each_pair's_order": {"agree": 1, "disagree": 0}, "mean_difference": 0.11, "mean_absolute_difference_as_percent_of_the_mean_size": 0.0, "mean_absolute_difference_in_changes_between_members_as_percent_of_their_mean_size": 2.4}, "PBEsol against r²SCAN": {"on_each_member's_sign": {"agree": 2, "disagree": 0}, "on_each_pair's_order": {"agree": 1, "disagree": 0}, "mean_difference": 0.08, "mean_absolute_difference_as_percent_of_the_mean_size": 0.0, "mean_absolute_difference_in_changes_between_members_as_percent_of_their_mean_size": 7.2}}}, {"quantity": "shift from free Zr(NMe2)4's N bonded to 2 C and Zr, in eV", "methods_and_checks": ["Plane-wave PAW DFT in VASP 6.6.1, as the difference of total energies with and without a core hole, corrected on a surface for the hole's periodic images. Each functional takes the same structure, which r²SCAN+rVV10 in our DFT code relaxed, mostly from a learned potential's proposal. Each element's binding energies are tied to one measured line, so the functionals' agreement on their size shows little, and it's their changes between members that test them. The runs have a frozen core, and on our test molecules r²SCAN's 2p shifts of Al, Si, P and S were on average 6 to 7% larger than all-electron PySCF's, by up to 0.6 eV, and some metals' were off by as large a share or more. A small shift whose initial- and final-state parts nearly cancel can be off by a larger one. A member with unlike atoms of an element gives the sort that its note names. Unless the quantity names an element, that atom can be of another element from one member to the next, as the one that binds comes first. Outside metals each face has its own zero, its vacuum level, so a change of binding energy between faces includes that of their potentials, and spectra wouldn't show it as it stands. Members can differ in their site and coverage, and their own records have the known errors."], "members": [{"member": "hydroxylated monoclinic HfO₂(-111), with 2.3 terminal OH and 2.3 bridging OH per nm²", "note": "1s of N in C6H18N3Zr, bonded to 2 C and Zr, and to Hf of the surface; counted from free Zr(NMe2)4's N bonded to 2 C and Zr; its sort is unchecked against measurements", "r²SCAN": 0.18, "HSE06": 0.23, "PBEsol": 0.15}, {"member": "hydroxylated monoclinic HfO₂(-111), with 2.3 terminal OH, 2.3 bridging OH and 2.3 H₂O per nm²", "note": "1s of N in C8H26N4Zr, bonded to H, 2 C and Zr; counted from free Zr(NMe2)4's N bonded to 2 C and Zr; its sort is unchecked against measurements", "r²SCAN": 1.84, "HSE06": 1.94, "PBEsol": 1.69}], "agreement": {"margin": 0.1, "all methods": {"on_each_member's_sign": {"agree": 2, "disagree": 0}, "on_each_pair's_order": {"agree": 1, "disagree": 0}}, "HSE06 against r²SCAN": {"on_each_member's_sign": {"agree": 2, "disagree": 0}, "on_each_pair's_order": {"agree": 1, "disagree": 0}, "mean_difference": 0.075, "mean_absolute_difference_as_percent_of_the_mean_size": 7.4, "mean_absolute_difference_in_changes_between_members_as_percent_of_their_mean_size": 3.0}, "PBEsol against r²SCAN": {"on_each_member's_sign": {"agree": 2, "disagree": 0}, "on_each_pair's_order": {"agree": 1, "disagree": 0}, "mean_difference": -0.09, "mean_absolute_difference_as_percent_of_the_mean_size": 8.9, "mean_absolute_difference_in_changes_between_members_as_percent_of_their_mean_size": 7.2}}}, {"quantity": "C 1s binding energy from the clean face's vacuum level, in eV", "methods_and_checks": ["Plane-wave PAW DFT in VASP 6.6.1, as the difference of total energies with and without a core hole, corrected on a surface for the hole's periodic images. Each functional takes the same structure, which r²SCAN+rVV10 in our DFT code relaxed, mostly from a learned potential's proposal. Each element's binding energies are tied to one measured line, so the functionals' agreement on their size shows little, and it's their changes between members that test them. The runs have a frozen core, and on our test molecules r²SCAN's 2p shifts of Al, Si, P and S were on average 6 to 7% larger than all-electron PySCF's, by up to 0.6 eV, and some metals' were off by as large a share or more. A small shift whose initial- and final-state parts nearly cancel can be off by a larger one. A member with unlike atoms of an element gives the sort that its note names. Unless the quantity names an element, that atom can be of another element from one member to the next, as the one that binds comes first. Outside metals each face has its own zero, its vacuum level, so a change of binding energy between faces includes that of their potentials, and spectra wouldn't show it as it stands. Members can differ in their site and coverage, and their own records have the known errors."], "members": [{"member": "hydroxylated monoclinic HfO₂(-111), with 2.3 terminal OH and 2.3 bridging OH per nm²", "note": "1s of C in C6H18N3Zr, bonded to 3 H and N; its sort is unchecked against measurements", "r²SCAN": 290.72, "HSE06": 290.76, "PBEsol": 290.69}, {"member": "hydroxylated monoclinic HfO₂(-111), with 2.3 terminal OH, 2.3 bridging OH and 2.3 H₂O per nm²", "note": "1s of C in C8H26N4Zr, bonded to 3 H and N; its sort is unchecked against measurements", "r²SCAN": 291.11, "HSE06": 291.19, "PBEsol": 290.99}], "agreement": {"margin": 0.1, "all methods": {"on_each_member's_sign": {"agree": 2, "disagree": 0}, "on_each_pair's_order": {"agree": 1, "disagree": 0}}, "HSE06 against r²SCAN": {"on_each_member's_sign": {"agree": 2, "disagree": 0}, "on_each_pair's_order": {"agree": 1, "disagree": 0}, "mean_difference": 0.06, "mean_absolute_difference_as_percent_of_the_mean_size": 0.0, "mean_absolute_difference_in_changes_between_members_as_percent_of_their_mean_size": 10.3}, "PBEsol against r²SCAN": {"on_each_member's_sign": {"agree": 2, "disagree": 0}, "on_each_pair's_order": {"agree": 1, "disagree": 0}, "mean_difference": -0.075, "mean_absolute_difference_as_percent_of_the_mean_size": 0.0, "mean_absolute_difference_in_changes_between_members_as_percent_of_their_mean_size": 23.1}}}, {"quantity": "shift from free Zr(NMe2)4's C bonded to 3 H and N, in eV", "methods_and_checks": ["Plane-wave PAW DFT in VASP 6.6.1, as the difference of total energies with and without a core hole, corrected on a surface for the hole's periodic images. Each functional takes the same structure, which r²SCAN+rVV10 in our DFT code relaxed, mostly from a learned potential's proposal. Each element's binding energies are tied to one measured line, so the functionals' agreement on their size shows little, and it's their changes between members that test them. The runs have a frozen core, and on our test molecules r²SCAN's 2p shifts of Al, Si, P and S were on average 6 to 7% larger than all-electron PySCF's, by up to 0.6 eV, and some metals' were off by as large a share or more. A small shift whose initial- and final-state parts nearly cancel can be off by a larger one. A member with unlike atoms of an element gives the sort that its note names. Unless the quantity names an element, that atom can be of another element from one member to the next, as the one that binds comes first. Outside metals each face has its own zero, its vacuum level, so a change of binding energy between faces includes that of their potentials, and spectra wouldn't show it as it stands. Members can differ in their site and coverage, and their own records have the known errors."], "members": [{"member": "hydroxylated monoclinic HfO₂(-111), with 2.3 terminal OH and 2.3 bridging OH per nm²", "note": "1s of C in C6H18N3Zr, bonded to 3 H and N; counted from free Zr(NMe2)4's C bonded to 3 H and N (the mean of 8 such atoms, at 290.89 eV in r²SCAN, which lie from 290.81 to 290.98); its sort is unchecked against measurements", "r²SCAN": -0.17, "HSE06": -0.16, "PBEsol": -0.17}, {"member": "hydroxylated monoclinic HfO₂(-111), with 2.3 terminal OH, 2.3 bridging OH and 2.3 H₂O per nm²", "note": "1s of C in C8H26N4Zr, bonded to 3 H and N; counted from free Zr(NMe2)4's C bonded to 3 H and N (the mean of 8 such atoms, at 290.89 eV in r²SCAN, which lie from 290.81 to 290.98); its sort is unchecked against measurements", "r²SCAN": 0.21, "HSE06": 0.27, "PBEsol": 0.12}], "agreement": {"margin": 0.1, "all methods": {"on_each_member's_sign": {"agree": 2, "disagree": 0}, "on_each_pair's_order": {"agree": 1, "disagree": 0}}, "HSE06 against r²SCAN": {"on_each_member's_sign": {"agree": 2, "disagree": 0}, "on_each_pair's_order": {"agree": 1, "disagree": 0}, "mean_difference": 0.035, "mean_absolute_difference_as_percent_of_the_mean_size": 18.4, "mean_absolute_difference_in_changes_between_members_as_percent_of_their_mean_size": 13.2}, "PBEsol against r²SCAN": {"on_each_member's_sign": {"agree": 2, "disagree": 0}, "on_each_pair's_order": {"agree": 1, "disagree": 0}, "mean_difference": -0.045, "mean_absolute_difference_as_percent_of_the_mean_size": 23.7, "mean_absolute_difference_in_changes_between_members_as_percent_of_their_mean_size": 23.7}}}, {"quantity": "shift from the substrate's own line, of a surface atom that the species has changed, in eV", "methods_and_checks": ["Plane-wave PAW DFT in VASP 6.6.1, as the difference of total energies with and without a core hole, corrected on a surface for the hole's periodic images. Each functional takes the same structure, which r²SCAN+rVV10 in our DFT code relaxed, mostly from a learned potential's proposal. Each element's binding energies are tied to one measured line, so the functionals' agreement on their size shows little, and it's their changes between members that test them. The runs have a frozen core, and on our test molecules r²SCAN's 2p shifts of Al, Si, P and S were on average 6 to 7% larger than all-electron PySCF's, by up to 0.6 eV, and some metals' were off by as large a share or more. A small shift whose initial- and final-state parts nearly cancel can be off by a larger one. A member with unlike atoms of an element gives the sort that its note names. Unless the quantity names an element, that atom can be of another element from one member to the next, as the one that binds comes first. Outside metals each face has its own zero, its vacuum level, so a change of binding energy between faces includes that of their potentials, and spectra wouldn't show it as it stands. Members can differ in their site and coverage, and their own records have the known errors."], "members": [{"member": "hydroxylated monoclinic HfO₂(-111), with 2.3 terminal OH and 2.3 bridging OH per nm²", "note": "4f7/2 of surface Hf bonded to 6 O, and to N of the species; its sort is unchecked against measurements", "r²SCAN": -0.05, "HSE06": -0.02, "PBEsol": -0.07}, {"member": "hydroxylated monoclinic HfO₂(-111), with 2.3 terminal OH, 2.3 bridging OH and 2.3 H₂O per nm²", "note": "1s of surface O bonded to H and Hf, and to Zr of the species; its sort is unchecked against measurements", "r²SCAN": 1.61, "HSE06": 1.62, "PBEsol": 1.45}], "agreement": {"margin": 0.1, "all methods": {"on_each_member's_sign": {"agree": 1, "disagree": 0, "too_close_to_tell": 1}, "on_each_pair's_order": {"agree": 1, "disagree": 0}}, "HSE06 against r²SCAN": {"on_each_member's_sign": {"agree": 1, "disagree": 0, "too_close_to_tell": 1}, "on_each_pair's_order": {"agree": 1, "disagree": 0}, "mean_difference": 0.02, "mean_absolute_difference_as_percent_of_the_mean_size": 2.4, "mean_absolute_difference_in_changes_between_members_as_percent_of_their_mean_size": 1.2}, "PBEsol against r²SCAN": {"on_each_member's_sign": {"agree": 1, "disagree": 0, "too_close_to_tell": 1}, "on_each_pair's_order": {"agree": 1, "disagree": 0}, "mean_difference": -0.09, "mean_absolute_difference_as_percent_of_the_mean_size": 10.8, "mean_absolute_difference_in_changes_between_members_as_percent_of_their_mean_size": 8.4}}}]}